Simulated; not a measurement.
{"formula": "Tm2MgGe2", "space_group": "P4/mbm", "property": "surface energy and work function", "of": {"face": "(0 0 1)", "terminations": ["2 Tm, with MgGe2 at 2.08 Å beneath it as cut", "MgGe2, with 2 Tm at 2.08 Å beneath it as cut"]}, "method": {"name": "r²SCAN on a slab", "program": "our DFT code", "known_error": "In our r²SCAN tests, work functions were 0.2 eV too low on average and up to 0.7 (37 faces of 16 crystals), and five elements' mean surface energies within 21% of measurement; compounds' are untested."}, "notes": ["The surface stress is rough: in our test on one face of a metal, it went from 0.8 to 1.9 N/m with the mesh and the thickness.", "The cut breaks 23.5 Tm–Ge (2.90 to 3.02 Å) and 15.6 Tm–Mg (3.36 Å) bonds per nm², for the two new faces together.", "The slab's two sides differ, so its energy and stress are their means, and any pair of numbers is in the order of the terminations.", "The slab is bare and stoichiometric. A learned potential (PET-OMat) chose its cut and starting positions, from which r²SCAN relaxed it, with its middle held. A reconstruction may have been missed, and no other thickness was tried.", "The remaining notes are on the crystal's structure and ground state.", "Tm is calculated as trivalent, with its 4f electrons held in the core, so their moment and levels are left out. Its PAW file is pslibrary's, regenerated with an added f projector that was set by agreement with VASP."], "structure": {"cell": {"a": 7.152, "c": 4.169}, "sites": [["Tm", "4g", 0.1774, 0.6774, 0], ["Mg", "2b", 0, 0, 0.5], ["Ge", "4h", 0.376, 0.876, 0.5]], "relaxed_in": "r²SCAN", "starting_structure": "a calculated one from the Materials Project", "slab": {"atoms": 30, "thickness_A": 12.5, "surface_cell": {"a": 7.15, "b": 7.15, "gamma": 90.0}}}, "values": {"mean_surface_energy_J_per_m2": 1.79, "work_function_eV": [3.61, 4.28], "mean_tensile_surface_stress_averaged_over_directions_N_per_m": 0.3, "outer_atoms_move_out_from_slab_middle_A": [{"Tm": -0.06}, {"Mg": -0.09, "Ge": -0.07}]}, "ground_state": {"method": "r²SCAN", "program": "our DFT code", "energy_above_hull_meV_per_atom": 0, "magnetic_order_without_4f_moments": "none"}, "run_times": {"this_property": ["The learned potential PET-OMat, first guess at the structure, which DFT may not use (10 atoms): 11 s on 4 vCPUs (AMD EPYC).", "The learned potential PET-OMat, screening and relaxations of candidate slabs, 3 runs (at most 112 atoms): from 43 s (1 face) to 2.8 min (12 faces) on 16 vCPUs (AMD EPYC), summing to 4.3 min.", "Our DFT code, r²SCAN relaxation in a fixed cell, 5 runs (cell with vacuum): from 41 s (20 atoms, 54 k-points, 5 steps) to 67 s (30 atoms, 36 k-points, 4 steps) on 16 vCPUs (AMD EPYC), summing to 4.8 min.", "Our DFT code, r²SCAN single point, 9 runs: from 13 s (10 atoms, 1,014 k-points) to 83 s (40 atoms, 52 k-points, cell with vacuum) on 16 vCPUs (AMD EPYC), summing to 6.4 min.", "Together these used 4.2 vCPU-hours.", "These runs were for 5 cuts of its faces together."]}}